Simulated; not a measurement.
{"formula": "SrMn2(P2O7)2", "space_group": "P-1", "property": "phonon spectrum", "method": {"name": "harmonic phonons by finite displacements in r²SCAN+U", "program": "The DFT code for the forces and phonopy 4.13 for the interpolation, with our own scripts for the force constants and sums", "known_error": "In our tests of r²SCAN on magnetic insulators, mostly with a U, the highest optical frequency at Γ, without any longitudinal shift, was typically 1% from the measured one and at worst 35% (17 crystals), and the entropy, which lacks the spins' part, up to 22% too low (4)."}, "notes": ["The force constants are from frozen waves at 8 distinct wavevectors, on a superlattice that is at least 9 Å across.", "The LO–TO splitting is from Born charges and ε∞ found by perturbation theory with PBEsol+U, on the crystal as relaxed in PBEsol+U, with a U of 3.9 eV on Mn, so the longitudinal modes and the highest frequency are less sure than the rest.", "The optical frequencies at Γ are without the shift of the longitudinal modes.", "On a superlattice under 10 Å across the displacements may be off by 5% or more, since it has few of the long waves on which they rest.", "The sums over the modes are given whether or not the crystal survives to each temperature, and leave out anharmonicity, thermal expansion and the spins' part.", "An instability between the calculated wavevectors could be missed, as could a weak one to a uniform strain.", "The Debye temperature is that of a Debye spectrum with the same mean frequency, and can lie far from the usual one, which rests on the sound waves.", "The dispersion's lines are in the reciprocal axes of the conventional cell, and run from Γ up to the wave that doubles the primitive cell. A point with * is interpolated, which is least sure for the lowest branches, and can make a real mode imaginary. At ζ = 0 the longitudinal modes have their shift for that direction. On a superlattice under 10 Å across, a low mode with * can be off by half or more, as one was in our test of HfVGe.", "Wavevectors q are in the reciprocal axes of the conventional cell.", "The remaining notes are on the crystal's structure and ground state.", "In our tests on oxides, the gap in r²SCAN with a U missed measured ones by 0.5 eV on average, and was about as often too wide as too narrow.", "r²SCAN+U can choose the wrong magnetic order, or give one to a crystal that really has none."], "values": {"has_imaginary_modes": false, "highest_frequency_cm-1": 1244, "optical_frequencies_at_gamma_cm-1": [73, 92, 98, 124, 125, 127, 141, 170, 170, 188, 193, 204, 207, 210, 216, 227, 231, 244, 247, 262, 304, 308, 319, 347, 359, 365, 387, 410, 419, 448, 452, 466, 480, 483, 509, 519, 521, 546, 550, 572, 575, 618, 621, 632, 729, 745, 934, 934, 984, 999, 1034, 1042, 1064, 1075, 1082, 1101, 1109, 1118, 1144, 1222], "highest_longitudinal_frequency_at_gamma_cm-1": 1239, "frequencies_at_zone_boundary_cm-1": {"q = (0, 0, 1/2)": [40, 56, 68, 72, 87, 99, 101, 126, 136, 144, 147, 167, 173, 202, 208, 211, 213, 225, 237, 239, 251, 252, 263, 278, 319, 331, 338, 357, 361, 404, 408, 429, 446, 466, 474, 481, 485, 515, 516, 527, 535, 545, 564, 589, 618, 630, 631, 736, 743, 937, 937, 986, 1006, 1041, 1049, 1076, 1084, 1095, 1097, 1114, 1121, 1212, 1219], "q = (0, 1/2, 0)": [57, 70, 74, 89, 91, 119, 122, 137, 148, 152, 160, 174, 179, 187, 191, 206, 209, 219, 225, 231, 250, 251, 262, 294, 302, 319, 334, 345, 360, 395, 405, 440, 444, 454, 471, 482, 484, 518, 520, 545, 547, 559, 568, 584, 616, 640, 642, 721, 743, 939, 968, 988, 1005, 1041, 1043, 1071, 1081, 1090, 1101, 1110, 1131, 1193, 1227], "q = (1/2, 0, 0)": [57, 72, 89, 108, 114, 125, 141, 151, 159, 165, 171, 181, 182, 198, 205, 212, 217, 226, 227, 237, 247, 253, 258, 282, 305, 314, 315, 343, 345, 368, 387, 406, 427, 444, 468, 482, 489, 511, 528, 543, 556, 570, 573, 594, 609, 640, 641, 722, 738, 922, 943, 1009, 1014, 1036, 1046, 1076, 1083, 1097, 1108, 1118, 1142, 1176, 1229], "q = (1/2, 1/2, 1/2)": [61, 78, 99, 109, 113, 119, 123, 125, 143, 165, 168, 179, 182, 194, 204, 211, 211, 220, 232, 245, 253, 258, 267, 287, 298, 317, 336, 347, 347, 369, 395, 413, 421, 447, 472, 480, 486, 508, 513, 530, 546, 559, 572, 596, 614, 639, 645, 733, 740, 922, 936, 996, 1012, 1038, 1055, 1071, 1081, 1091, 1106, 1114, 1137, 1184, 1234], "q = (1/2, 1/2, 0)": [64, 75, 99, 108, 109, 122, 123, 134, 139, 151, 163, 184, 184, 193, 196, 210, 218, 219, 232, 236, 242, 271, 275, 292, 294, 327, 333, 347, 348, 368, 401, 403, 440, 443, 471, 474, 489, 502, 516, 529, 541, 563, 573, 591, 620, 628, 651, 724, 748, 926, 933, 1006, 1006, 1037, 1046, 1075, 1083, 1097, 1097, 1108, 1146, 1176, 1244], "q = (0, 1/2, 1/2)": [66, 75, 78, 86, 97, 112, 112, 131, 134, 154, 164, 176, 176, 185, 199, 201, 213, 218, 224, 240, 253, 253, 262, 288, 301, 320, 346, 347, 359, 373, 412, 423, 444, 452, 477, 482, 494, 518, 523, 542, 546, 560, 574, 578, 609, 627, 654, 722, 741, 941, 950, 996, 1008, 1038, 1050, 1076, 1084, 1092, 1109, 1122, 1148, 1152, 1227], "q = (1/2, 0, 1/2)": [71, 77, 84, 113, 113, 128, 133, 150, 151, 163, 164, 179, 189, 194, 200, 214, 216, 217, 233, 233, 242, 261, 280, 285, 296, 316, 326, 334, 338, 360, 397, 397, 441, 444, 468, 479, 495, 510, 526, 533, 549, 569, 583, 590, 619, 638, 641, 730, 731, 929, 933, 1000, 1020, 1044, 1045, 1080, 1084, 1088, 1108, 1119, 1149, 1170, 1225]}, "dispersion_cm-1": {"(ζ, 0, 0)": {"ζ = 0": [0, 0, 0, 77, 95, 98, 124, 125, 127, 141, 170, 170, 192, 193, 204, 210, 213, 218, 227, 233, 244, 247, 263, 306, 308, 320, 347, 363, 381, 387, 411, 419, 452, 453, 473, 480, 492, 509, 519, 521, 550, 564, 572, 575, 618, 621, 640, 729, 745, 934, 948, 984, 1020, 1040, 1042, 1075, 1075, 1088, 1101, 1118, 1144, 1197, 1222], "ζ = 1/4*": [50, 66, 77, 86, 92, 114, 126, 140, 149, 154, 163, 166, 183, 189, 204, 210, 218, 223, 231, 236, 240, 255, 275, 284, 311, 314, 335, 351, 356, 382, 398, 423, 433, 442, 477, 480, 485, 508, 522, 540, 555, 559, 569, 605, 617, 620, 641, 725, 740, 927, 946, 997, 1018, 1035, 1045, 1077, 1081, 1087, 1109, 1118, 1144, 1183, 1227], "ζ = 1/2": [57, 72, 89, 108, 114, 125, 141, 151, 159, 165, 171, 181, 182, 198, 205, 212, 217, 226, 227, 237, 247, 253, 258, 282, 305, 314, 315, 343, 345, 368, 387, 406, 427, 444, 468, 482, 489, 511, 528, 543, 556, 570, 573, 594, 609, 640, 641, 722, 738, 922, 943, 1009, 1014, 1036, 1046, 1076, 1083, 1097, 1108, 1118, 1142, 1176, 1229]}, "(0, ζ, 0)": {"ζ = 0": [0, 0, 0, 74, 93, 98, 124, 126, 133, 141, 170, 171, 188, 193, 204, 209, 216, 217, 227, 232, 244, 247, 275, 308, 319, 320, 347, 360, 368, 387, 410, 419, 448, 453, 469, 480, 485, 509, 521, 524, 550, 571, 572, 576, 618, 621, 648, 731, 745, 934, 970, 984, 1004, 1041, 1042, 1070, 1075, 1095, 1101, 1109, 1118, 1206, 1222], "ζ = 1/4*": [38, 40, 75, 85, 88, 108, 115, 127, 139, 150, 169, 171, 177, 191, 196, 207, 211, 217, 228, 236, 243, 254, 271, 301, 308, 320, 340, 351, 361, 397, 401, 433, 447, 453, 469, 480, 488, 512, 520, 534, 549, 562, 572, 581, 618, 628, 646, 726, 745, 936, 969, 986, 1004, 1041, 1042, 1070, 1078, 1093, 1101, 1110, 1124, 1200, 1225], "ζ = 1/2": [57, 70, 74, 89, 91, 119, 122, 137, 148, 152, 160, 174, 179, 187, 191, 206, 209, 219, 225, 231, 250, 251, 262, 294, 302, 319, 334, 345, 360, 395, 405, 440, 444, 454, 471, 482, 484, 518, 520, 545, 547, 559, 568, 584, 616, 640, 642, 721, 743, 939, 968, 988, 1005, 1041, 1043, 1071, 1081, 1090, 1101, 1110, 1131, 1193, 1227]}, "(0, 0, ζ)": {"ζ = 0": [0, 0, 0, 76, 98, 99, 124, 125, 128, 141, 170, 170, 188, 193, 204, 210, 213, 223, 227, 242, 244, 251, 262, 305, 308, 323, 347, 359, 372, 387, 411, 419, 453, 458, 474, 480, 486, 509, 520, 521, 546, 550, 572, 575, 618, 630, 632, 733, 745, 934, 941, 984, 1008, 1042, 1049, 1075, 1078, 1093, 1101, 1118, 1118, 1204, 1222], "ζ = 1/4*": [33, 39, 53, 73, 83, 95, 114, 127, 137, 144, 156, 167, 183, 198, 207, 209, 213, 226, 229, 242, 244, 252, 264, 289, 316, 325, 345, 357, 365, 398, 409, 424, 449, 462, 475, 482, 484, 511, 519, 524, 541, 547, 566, 584, 618, 630, 631, 734, 744, 935, 940, 985, 1007, 1042, 1049, 1075, 1081, 1093, 1100, 1116, 1120, 1207, 1221], "ζ = 1/2": [40, 56, 68, 72, 87, 99, 101, 126, 136, 144, 147, 167, 173, 202, 208, 211, 213, 225, 237, 239, 251, 252, 263, 278, 319, 331, 338, 357, 361, 404, 408, 429, 446, 466, 474, 481, 485, 515, 516, 527, 535, 545, 564, 589, 618, 630, 631, 736, 743, 937, 937, 986, 1006, 1041, 1049, 1076, 1084, 1095, 1097, 1114, 1121, 1212, 1219]}}, "density_of_states": {"bin_width_cm-1": 100, "percent_of_modes": [6, 16, 15, 10, 10, 11, 5, 3, 0, 4, 10, 6, 2]}, "mean_frequency_cm-1": 500, "mean_frequency_by_element_cm-1": {"Sr": 118, "Mn": 286, "P": 639, "O": 519}, "debye_temperature_of_the_mean_frequency_K": 960, "widest_gap_cm-1": 174, "branch_groups": [{"branches": 47, "range_cm-1": [0, 654], "kinetic_energy_percent": {"O": 66, "P": 15, "Mn": 13}}, {"branches": 2, "range_cm-1": [720, 748], "kinetic_energy_percent": {"P": 53, "O": 46}}, {"branches": 14, "range_cm-1": [922, 1244], "kinetic_energy_percent": {"O": 70, "P": 29}}], "zero_point_energy_meV_per_atom": 93.0, "vibrational_free_energy_meV_per_atom": {"50 K": 93, "100 K": 92, "200 K": 84, "298 K": 70, "600 K": -3, "1000 K": -151}, "vibrational_entropy_J_per_K_mol_atoms": {"50 K": 1.1, "100 K": 4.1, "200 K": 10.6, "298 K": 16.3, "600 K": 29.5, "1000 K": 41.0}, "isochoric_heat_capacity_J_per_K_mol_atoms": {"50 K": 2.4, "100 K": 6.5, "200 K": 12.4, "298 K": 16.1, "600 K": 21.4, "1000 K": 23.5}, "isochoric_specific_heat_at_298_K_J_per_g_K": 0.619, "mean_on_site_force_constant_N_per_m": {"Sr": 97, "Mn": 346, "P": 997, "O": 363}, "rms_displacement_along_one_axis_at_298_K_Å": {"Sr": 0.106, "Mn": 0.072, "P": 0.073, "O": 0.1}, "rms_displacement_along_one_axis_at_0_K_Å": {"Sr": 0.045, "Mn": 0.039, "P": 0.04, "O": 0.059}, "rms_displacement_by_axis_at_298_K_Å": {"Sr": {"a": 0.121, "b": 0.094, "c": 0.11}, "Mn": {"a": 0.07, "b": 0.074, "c": 0.075}, "P": {"a": 0.071, "b": 0.073, "c": 0.076}, "O": {"a": 0.099, "b": 0.103, "c": 0.101}}}, "structure": {"cell": {"a": 4.778, "b": 7.193, "c": 7.953, "alpha": 87.02, "beta": 85.25, "gamma": 71.02}, "sites": [["Sr", "1a", 0, 0, 0], ["Mn", "1b", 0, 0, 0.5], ["Mn", "1e", 0.5, 0.5, 0], ["P", "2i", 0.0284, 0.3776, 0.2411], ["P", "2i", 0.3933, 0.2249, 0.7043], ["O", "2i", 0.0975, 0.1877, 0.342], ["O", "2i", 0.1164, 0.6459, 0.9194], ["O", "2i", 0.1874, 0.1026, 0.7122], ["O", "2i", 0.2007, 0.4503, 0.6556], ["O", "2i", 0.3114, 0.4281, 0.1991], ["O", "2i", 0.3731, 0.8162, 0.4424], ["O", "2i", 0.4883, 0.7757, 0.1228]], "relaxed_in": "r²SCAN+U (U = 1.7 eV on Mn)", "starting_structure": "a guess, made by putting other elements into another crystal's structure, and relaxing or resizing it with learned potentials"}, "ground_state": {"method": "r²SCAN+U", "program": "dft", "energy_above_hull_meV_per_atom": 0, "magnetic_order": "antiferromagnetic"}, "notes_on_the_results": {"notes": ["The zone's boundary is listed only where a wave doubles the cell. The softest mode there has 53% of its kinetic energy on O, 25% on Sr and 16% on P. O moves furthest.", "The forces are those of its calculated antiferromagnetic order at 0 K."]}, "run_times": {"this_property": ["r²SCAN+U single point, 309 runs (spin-polarised): from 41 s (42 atoms, 48 k-points) to 3.2 min (84 atoms, 24 k-points) on 16 vCPUs, summing to 8.2 h.", "PBEsol+U single point, 3 runs (42 atoms, spin-polarised): from 15 s (20 k-points) to 31 s (80 k-points) on 16 vCPUs (AMD EPYC), summing to 64 s.", "PBEsol+U search for the lowest filling of the orbitals (42 atoms, 6 k-points, spin-polarised, light settings): 26 s on 4 vCPUs (AMD EPYC).", "PBEsol+U relaxation (42 atoms, 20 k-points, spin-polarised, 7 steps): 36 s on 16 vCPUs (AMD EPYC).", "PBEsol+U single point with band energies, 3 runs (42 atoms, 80 k-points, spin-polarised): from 50 s (bands at 45 k-points) to 74 s (bands at 99 k-points) on 16 vCPUs (AMD EPYC), summing to 3.0 min.", "PBEsol+U DFPT permittivity and Born charges with their ground state (42 atoms, 56 k-points, further k-points of its own for the field's response, spin-polarised): 2.7 min on 16 vCPUs (AMD EPYC).", "phonopy, phonon spectrum and thermal properties from given force constants (21 atoms): 10 s on 4 vCPUs (AMD EPYC).", "phonopy, phonon density of states from given force constants (21 atoms): 5 s on 4 vCPUs (AMD EPYC).", "phonopy, phonon dispersion from given force constants (21 atoms): 2 s on 4 vCPUs (AMD EPYC).", "Together these used 133 vCPU-hours."]}}